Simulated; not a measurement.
{"series": "hfac* + H2O2* → Hhfac* + OOH* (Hhfac is hexafluoroacetylacetone (enol), C5H2O2F6) (hfac is hexafluoroacetylacetonate, C5HO2F6), on the clean faces of conductors", "what_changes": "the face", "about": "These values are gathered from the members' own records, and the series may have further members that aren't given here. A pair of members is compared in the methods that have both. The methods disagree on it if two put it in opposite orders, each by more than any stated margin, and it's otherwise too close to tell if one is within that margin. Signs are counted likewise. A percentage is null where the mean size is within the margin. Agreement between methods doesn't show that they're right.", "quantities": [{"quantity": "the reaction's energy, in eV", "methods_and_checks": ["Plane-wave PAW DFT. rev-vdW-DF2 made the structures and vibrations, from starts that learned potentials proposed, and r²SCAN+rVV10, optB88-vdW and RPBE are single points on those structures. optB88-vdW is close kin to rev-vdW-DF2, so their agreement shows little, and RPBE has no dispersion, so it binds large fragments too weakly. A star marks what is adsorbed. Each fragment is alone in its cell on a clean face, where a film that grows is crowded and rough. Energies are electronic, with no zero-point energy unless they say so. Against 9 binding energies of H, O and small molecules on Ru, Rh and Ir, derived from measurements, the mean absolute error was 0.33 eV (29% of the mean size) in rev-vdW-DF2, 0.49 (43%) in r²SCAN+rVV10, 0.33 (29%) in optB88-vdW and 0.29 (25%) in RPBE. In rev-vdW-DF2, all of them were too strong. RPBE's error is mostly that of NH₃ and two alkanes, which it binds too weakly or not at all. In rev-vdW-DF2, 7 differences between them of over 0.2 eV (0.61 on average) were 25% off, and 100% had the right sign. So rev-vdW-DF2 missed our pass mark (0.2 eV and 25%, with differences under 50% off and 85% right in sign). Trends between faces are barely tested. No measured case had a halogen, a precursor or a large ligand, or was on Mo or a compound."], "members": [{"member": "Cu(111)", "rev-vdW-DF2": 0.0, "r²SCAN+rVV10": 0.17, "optB88-vdW": 0.0, "RPBE": -0.14}, {"member": "Ir(111)", "rev-vdW-DF2": -0.07, "r²SCAN+rVV10": -0.03, "optB88-vdW": -0.08, "RPBE": -0.07}, {"member": "Rh(111)", "rev-vdW-DF2": -0.19, "r²SCAN+rVV10": -0.11, "optB88-vdW": -0.18, "RPBE": -0.09}], "agreement": {"margin": 0.05, "all methods but RPBE": {"on_each_member's_sign": {"agree": 1, "disagree": 0, "too_close_to_tell": 2}, "on_each_pair's_order": {"agree": 3, "disagree": 0}}, "all methods": {"on_each_member's_sign": {"agree": 1, "disagree": 1, "too_close_to_tell": 1}, "on_each_pair's_order": {"agree": 0, "disagree": 1, "too_close_to_tell": 2}}, "r²SCAN+rVV10 against rev-vdW-DF2": {"on_each_member's_sign": {"agree": 1, "disagree": 0, "too_close_to_tell": 2}, "on_each_pair's_order": {"agree": 3, "disagree": 0}, "mean_difference": 0.0967, "mean_absolute_difference_as_percent_of_the_mean_size": 111.5, "mean_absolute_difference_in_changes_between_members_as_percent_of_their_mean_size": 68.4}, "optB88-vdW against rev-vdW-DF2": {"on_each_member's_sign": {"agree": 2, "disagree": 0, "too_close_to_tell": 1}, "on_each_pair's_order": {"agree": 3, "disagree": 0}, "mean_difference": 0.0, "mean_absolute_difference_as_percent_of_the_mean_size": 7.7, "mean_absolute_difference_in_changes_between_members_as_percent_of_their_mean_size": 10.5}, "RPBE against rev-vdW-DF2": {"on_each_member's_sign": {"agree": 2, "disagree": 0, "too_close_to_tell": 1}, "on_each_pair's_order": {"agree": 0, "disagree": 1, "too_close_to_tell": 2}, "mean_difference": -0.0133, "mean_absolute_difference_as_percent_of_the_mean_size": 92.3, "mean_absolute_difference_in_changes_between_members_as_percent_of_their_mean_size": 126.3}}}, {"quantity": "the barrier, as the rise from the reactants to the highest of them, the top and the products, in eV", "methods_and_checks": ["Plane-wave PAW DFT. rev-vdW-DF2 made the structures and vibrations, from starts that learned potentials proposed, and r²SCAN+rVV10, optB88-vdW and RPBE are single points on those structures. optB88-vdW is close kin to rev-vdW-DF2, so their agreement shows little, and RPBE has no dispersion, so it binds large fragments too weakly. A star marks what is adsorbed. Each fragment is alone in its cell on a clean face, where a film that grows is crowded and rough. Energies are electronic, with no zero-point energy unless they say so. Against 15 barriers of small molecules on Ru, Rh, Ir and NiAl, derived from measurements (three are those of functionals that match molecular beams, one of them RPBE), the mean absolute error was 0.41 eV (46% of the mean size) in rev-vdW-DF2, 0.50 (55%) in r²SCAN+rVV10, 0.35 (39%) in optB88-vdW and 0.16 (18%) in RPBE. On average rev-vdW-DF2 put the 7 from the gas 0.56 eV (77%) too low, the 5 splittings on the surface 0.29 eV (31%) too low and the 3 recombinations 0.28 eV (22%) too high. In rev-vdW-DF2, 29 differences between them of over 0.2 eV (0.87 on average) were 58% off, and 86% had the right sign. So rev-vdW-DF2 missed our pass mark (0.2 eV and 25%, with differences under 50% off and 85% right in sign). RPBE met it. Trends between faces are barely tested. No measured case had a halogen, a precursor or a large ligand, or was on Mo or a silicide."], "members": [{"member": "Cu(111)", "note": "The minimum just before the top, with the reactants side by side, lies 0.27 eV below them apart, so the barrier from there is that much higher.", "rev-vdW-DF2": 0.0, "r²SCAN+rVV10": 0.17, "optB88-vdW": 0.0, "RPBE": 0.02}, {"member": "Ir(111)", "note": "The minimum just before the top, with the reactants side by side, lies 0.16 eV below them apart, so the barrier from there is that much higher.", "rev-vdW-DF2": 0.0, "r²SCAN+rVV10": 0.0, "optB88-vdW": 0.0, "RPBE": 0.0}, {"member": "Rh(111)", "note": "The minimum just before the top, with the reactants side by side, lies 0.11 eV below them apart, so the barrier from there is that much higher.", "rev-vdW-DF2": 0.14, "r²SCAN+rVV10": 0.14, "optB88-vdW": 0.15, "RPBE": 0.4}], "agreement": {"margin": 0.05, "all methods but RPBE": {"on_each_member's_sign": {"agree": 1, "disagree": 0, "too_close_to_tell": 2}, "on_each_pair's_order": {"agree": 1, "disagree": 0, "too_close_to_tell": 2}}, "all methods": {"on_each_member's_sign": {"agree": 1, "disagree": 0, "too_close_to_tell": 2}, "on_each_pair's_order": {"agree": 1, "disagree": 0, "too_close_to_tell": 2}}, "r²SCAN+rVV10 against rev-vdW-DF2": {"on_each_member's_sign": {"agree": 1, "disagree": 0, "too_close_to_tell": 2}, "on_each_pair's_order": {"agree": 1, "disagree": 0, "too_close_to_tell": 2}, "mean_difference": 0.0567, "mean_absolute_difference_as_percent_of_the_mean_size": null, "mean_absolute_difference_in_changes_between_members_as_percent_of_their_mean_size": 121.4}, "optB88-vdW against rev-vdW-DF2": {"on_each_member's_sign": {"agree": 1, "disagree": 0, "too_close_to_tell": 2}, "on_each_pair's_order": {"agree": 2, "disagree": 0, "too_close_to_tell": 1}, "mean_difference": 0.00333, "mean_absolute_difference_as_percent_of_the_mean_size": null, "mean_absolute_difference_in_changes_between_members_as_percent_of_their_mean_size": 7.1}, "RPBE against rev-vdW-DF2": {"on_each_member's_sign": {"agree": 1, "disagree": 0, "too_close_to_tell": 2}, "on_each_pair's_order": {"agree": 2, "disagree": 0, "too_close_to_tell": 1}, "mean_difference": 0.0933, "mean_absolute_difference_as_percent_of_the_mean_size": null, "mean_absolute_difference_in_changes_between_members_as_percent_of_their_mean_size": 185.7}}}]}